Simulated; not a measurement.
{"formula": "As2S3", "space_group": "P2_1/c", "property": "point defect", "of": {"defect": "Cl on S's site", "site": ["S", "4e", 0.0569, 0.7061, 0.1224]}, "method": {"name": "r²SCAN+rVV10 supercell at one k-point, searched from several starting structures in PBEsol, corrected for its size, and set against HSE06's band edges", "program": "VASP 6.6.1, with our DFT code for the band edges and the permittivity, and pydefect 0.10.1 for the correction", "known_error": "Twenty donors' levels were 0.15 eV from measured ones on average, but the seven deeper than 0.1 eV were 0.4 off and the worst 1.4; formation energies were 0.5 eV off for Schottky and Frenkel pairs, nearly all in halides, and a like calculation of neutral oxygen vacancies was 0.8 eV off."}, "notes": ["The remaining notes are on the crystal's structure and ground state.", "The gap in r²SCAN+rVV10 is typically 20 to 30% too narrow, by our tests."], "caution": "Some of these results are doubtful; see the notes after them.", "values": {"host_band_gap_eV": 2.72, "stable_charges": [1, 0, -1], "transition_levels": [{"charges": "+1/0", "above_valence_band_eV": 1.44, "below_conduction_band_eV": 1.28}, {"charges": "0/-1", "above_valence_band_eV": 2.16, "below_conduction_band_eV": 0.56}], "formation_energy_with_fermi_level_at_valence_band_top_eV": {"+1": -0.39, "0": 1.05, "-1": 3.21}, "formation_energy_with_fermi_level_in_mid_gap_eV": 0.97, "growth_for_these_energies": {"favours_the_defect": "most", "chemical_potentials_from_elements_at_0_K_eV": {"Cl": -1.2, "S": -0.21}, "in_equilibrium_with": ["Cl₂ gas at 1000 K and 1 bar", "solid As₄S₄ from the Materials Project"]}, "unpaired_electrons": {"+1": 0, "0": 1, "-1": 0}, "capture_of_a_carrier": {"charge_before": 0, "captures": "hole", "zero_phonon_line_eV": 1.44, "relaxation_energy_eV": 0.68, "mean_phonon_energy_meV": 16, "huang_rhys_factor": 42.2, "classical_barrier_to_nonradiative_capture_eV": 0.21, "emission_peak_if_radiative_eV": 0.76, "emission_width_at_300_K_eV": 0.45}}, "structure": {"cell": {"a": 4.28, "b": 9.634, "c": 12.196, "beta": 110.07}, "sites": [["As", "4e", 0.0992, 0.3075, 0.2342], ["As", "4e", 0.3762, 0.179, 0.0129], ["S", "4e", 0.0569, 0.7061, 0.1224], ["S", "4e", 0.1672, 0.1028, 0.1517], ["S", "4e", 0.3865, 0.6222, 0.9007]], "relaxed_in": "r²SCAN+rVV10", "starting_structure": "a measured one from the Crystallography Open Database"}, "ground_state": {"method": "r²SCAN+rVV10", "program": "our DFT code", "energy_above_hull_meV_per_atom": 0, "magnetic_order": "none"}, "notes_on_the_results": {"notes": ["Charges from +1 to −1 were calculated, in a supercell of 60 atoms whose images lie 9.6 Å apart. There, at one mean-value k-point, away from Γ, VASP relaxed ten defect structures with PBEsol, and then, with r²SCAN+rVV10, the best at each charge that the defect held. A relaxation stops, often at its first step in the second functional, once it is predicted to gain under 4 meV more in the first or 8 meV in the second, and that gain is counted. One that runs out of steps may have up to 50 meV left. The size correction (after Kumagai and Oba) uses a static permittivity of 5.7 to 12.7 by axis. Of three sites it is on the one that is lowest at a charge of +1, by 0.11 and 0.20 eV in PBEsol. Its other charges were started only there, and on another site its levels may differ.", "Aligned by the mean electrostatic potential, HSE06's valence-band top lies 0.35 eV below r²SCAN+rVV10's, and its conduction-band bottom 0.29 eV above r²SCAN+rVV10's, whose gap is 2.09 eV with the supercell's settings. Unless it is said below, a deep level stays put while those edges move, so its depth changes by that edge's shift.", "At a charge of +1, it has 2 As at 2.53 Å, where S had 2 As at 2.30 Å. At a charge of 0, with one unpaired electron and 61% of the atoms' spin on one As, it has 1 As at 2.27 Å, where S had 2 As at 2.30 Å, and lies 0.6 Å off the site. At a charge of −1, it has 1 As at 2.24 Å, where S had 2 As at 2.30 Å, and lies 0.9 Å off the site.", "At a charge of 0 the defect can capture a hole from the valence-band top, which frees 1.44 eV. The atoms then move, by 8.4 amu^½ Å in mass-weighted distance, and give 0.68 eV to phonons, so the emission peaks at 0.76 eV. Of that relaxation, 0.07 eV is the correction for the cell's size, mostly for the ions' polarisation beyond it. The motion and its forces are only those within the cell. By the forces that set off that motion, the phonons' mean energy is 16 meV, and so the Huang–Rhys factor is 42. That makes the band 0.25 eV wide at half its height in the cold, and 0.45 eV at 300 K. The two states' parabolas cross 0.21 eV up, which is the classical barrier to capture without light. Any error in HSE06's gap passes into these energies. Stiff modes rule the phonons' mean energy, so the Huang–Rhys factor is a lower bound. In our tests in GaN, this method's emission peaks were 0.15 to 0.9 eV too low.", "Cl₂ is taken as no richer than at 1000 K and 1 bar, and all else is at 0 K. With the Fermi level less than 0.39 eV above the valence-band top its energy is below zero, so it would form until it had pushed the Fermi level back.", "Only the nearest neighbours are listed, so longer bonds may be left out. HSE06 often makes so wide a gap too narrow, by a few tenths of an eV or, in the widest, by over 2 eV, so levels may lie further from one edge or both than is given, and one just inside the true gap may be missed. The edges' error also passes into the formation energies of charged states, and of those with a shallow or localised carrier."]}, "run_times": {"this_property": ["Our DFT code, r²SCAN single point (20 atoms, 20 k-points): 9 s on 4 vCPUs (AMD EPYC).", "Our DFT code, r²SCAN single point (20 atoms, 84 k-points): 10 s on 16 vCPUs (AMD EPYC).", "Our DFT code, r²SCAN single point with band energies, 4 runs (20 atoms): from 6 s (20 k-points, bands at 37 k-points) to 14 s (20 k-points, bands at 72 k-points) on 16 vCPUs (AMD EPYC), summing to 38 s.", "Our DFT code, HSE06 single point with band energies (20 atoms, 24 k-points, bands at 1 k-point): 3.0 min on 16 vCPUs (AMD EPYC).", "Our DFT code, r²SCAN DFPT Γ-point phonons, permittivity and Born charges with their ground state (20 atoms, 45 k-points, 45-point k-mesh for the density and further k-points of its own for the field's response): 2.1 min on 16 vCPUs (AMD EPYC).", "pydefect, finite-size charge corrections, 11 runs: 2 to 3 s each on 4 vCPUs (AMD EPYC), summing to 31 s.", "Its runs, timed or not, include those on the perfect crystal, and any on an element, but not those behind its hull of competing phases."]}}